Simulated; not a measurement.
{"material": "amorphous Si₅₈H₄₂ at 1.797 g/cm³", "family": "covalent amorphous films", "design": {"base": "Si", "second": "H", "second_percent": 42, "third": null, "third_percent": 0, "fourth": null, "fourth_percent": 0, "packing": 86}, "nominal_atomic_percent": {"H": 42.0, "Si": 58.0}, "method": "One cell of this glass, which learned potentials quenched from the melt and DFT then relaxed. One cell's values scatter about the glass's. Springs hindered gas molecules from forming while it was hot, and where there is Si they also hinder any O from bonding to C or H. The density is an input. So fast a quench leaves far more dangling bonds than a real film has, and the composition may really crystallise or unmix. VASP then calculated the cells in r²SCAN+rVV10 at one k-point, without spin. A cell counts as relaxed if no force is over 0.15 eV/Å. A learned potential proposes how the ions follow a strain or a field, and directions in which it slides are pinned. That can leave one cell's modulus a fifth too high. The moduli are Voigt's averages, an upper bound. Neighbours are counted within 0.4 Å of the sum of their covalent radii but not across four-membered rings, and their means are over the atoms other than hydrogen. The mean bond length averages each kind of bond's median, and leaves out bonds to hydrogen. The formation energy is from the elements' crystals and molecules, whose runs had their own cutoff and k-meshes, with no correction. The electrons' responses are plain r²SCAN's. The spectrum is of independent electrons on a finer mesh, with the empty bands raised by HSE06's shift. The index is at 633 nm, from ε∞ in a finite field, with that spectrum's dispersion. A defect's absorption can pull a cell's index below √ε∞.", "check_against_measurements": {"summary": "Against measurements on deposited films, at their measured densities, this method's mean error, and its root-mean-square error in a change, were: Young's modulus 15% high and 31% (9 cases, and 4 with no value); index 31% high and 76% (10 cases, and 7 with no value); dielectric constant κ 4% low and 23% (13 cases, and 1 with no value). Over amorphous materials of all sorts, they were 1% high and 2% for 50 bond lengths, and 1% high and 13% for 53 coordination numbers. The index did no better than predicting no change. No formation energy or thermal conductivity was compared.", "properties": {"Young's modulus": {"bar": "missed, with an error in a change of 31%, against a bar of 22% and 143% for predicting no change", "least_change_taken_as_resolved": "37%"}, "dielectric constant κ": {"bar": "missed, with an error in a change of 23%, against a bar of 15% and 40% for predicting no change", "least_change_taken_as_resolved": "27%"}, "mean bond length": {"bar": "missed, with an error in a change of 2.7% among films, against a bar of 2% and 22% for predicting no change", "least_change_taken_as_resolved": "4%"}, "mean coordination number": {"bar": "missed, with an error in a change of 13% (15% among films), against a bar of 10% and 69% for predicting no change", "least_change_taken_as_resolved": "17%"}}, "failed": {"refractive index": "an error in a change of 76%, against a bar of 3.5% and 18% for predicting no change"}}, "atoms_in_the_cell": {"H": 60, "Si": 83}, "density_g_per_cm3": 1.797, "youngs_modulus_gpa": 50.52, "mean_coordination": 3.988, "mean_bond_length_angstrom": 2.336, "formation_energy_ev_per_atom": 0.154, "pressure_gpa": 1.156, "static_dielectric_constant": 8.615, "refractive_index": 3.025, "bulk_modulus_gpa": 35.237, "shear_modulus_gpa": 20.031, "electronic_dielectric_constant": 7.324, "hse06_gap_between_levels_at_gamma_ev": 1.024, "failures": [], "structure_from_the_learned_potential": {"cubic_cell_side_angstrom": 13.025, "positions_angstrom": {"H": [[2.045, 6.651, 12.111], [1.711, 7.315, 2.69], [10.665, 8.827, 3.641], [7.454, 4.606, 0.856], [5.643, 4.79, 12.443], [0.746, 5.097, 5.943], [0.246, 4.563, 0.521], [8.262, 12.66, 3.202], [12.31, 8.825, 11.28], [12.765, 6.252, 11.585], [0.294, 11.505, 4.225], [5.464, 7.672, 7.421], [8.886, 2.167, 3.934], [0.011, 6.739, 1.469], [12.909, 6.607, 8.138], [3.151, 10.51, 5.476], [1.328, 2.839, 11.817], [9.036, 4.675, 3.494], [1.266, 11.113, 6.026], [8.899, 6.93, 2.804], [11.45, 12.733, 6.79], [6.541, 10.473, 7.899], [7.607, 5.142, 10.668], [6.919, 8.46, 0.517], [10.673, 1.785, 6.84], [12.13, 5.859, 4.565], [8.639, 2.926, 2.048], [5.869, 6.847, 3.139], [10.528, 4.823, 0.348], [10.658, 12.087, 3.077], [4.068, 10.747, 2.525], [7.891, 8.552, 2.411], [5.789, 6.91, 12.189], [8.363, 3.245, 9.927], [8.315, 7.01, 11.825], [7.032, 9.225, 9.772], [1.765, 8.952, 7.845], [9.903, 12.309, 5.646], [10.562, 10.564, 11.27], [3.281, 7.26, 8.437], [1.999, 5.341, 8.373], [4.725, 8.01, 9.745], [10.854, 8.245, 1.314], [9.284, 4.355, 11.426], [11.802, 4.872, 2.372], [9.014, 8.616, 5.941], [12.137, 3.24, 8.407], [11.009, 1.447, 4.056], [11.786, 3.376, 5.192], [11.145, 7.644, 5.795], [10.67, 7.098, 12.101], [12.79, 8.917, 2.558], [11.549, 9.655, 7.148], [0.849, 1.903, 0.091], [2.404, 7.803, 6.402], [4.558, 10.182, 9.039], [1.223, 8.684, 0.053], [6.638, 7.168, 9.926], [4.08, 1.936, 1.11], [4.89, 3.632, 9.975]], "Si": [[8.172, 2.355, 5.218], [8.992, 6.071, 4.004], [13.004, 12.393, 1.299], [12.628, 9.734, 10.142], [0.757, 2.331, 3.027], [4.251, 9.594, 12.359], [10.993, 11.398, 1.794], [3.928, 4.688, 1.988], [9.621, 2.829, 6.98], [11.341, 9.165, 2.368], [0.076, 5.3, 1.804], [9.946, 7.628, 9.013], [1.405, 12.398, 6.75], [9.286, 9.98, 11.804], [4.962, 11.788, 12.528], [5.095, 4.66, 8.9], [9.101, 11.587, 0.453], [9.568, 0.355, 9.876], [5.513, 3.286, 3.043], [3.195, 0.192, 11.976], [7.761, 10.478, 10.128], [1.258, 11.823, 3.14], [8.479, 2.181, 8.9], [1.323, 11.883, 12.546], [5.05, 0.08, 5.099], [7.476, 9.687, 3.258], [12.325, 5.058, 10.804], [1.701, 11.899, 8.972], [2.166, 9.822, 0.264], [8.695, 0.479, 12.104], [7.612, 11.73, 2.233], [4.666, 1.018, 3.004], [5.411, 7.345, 5.96], [2.103, 4.823, 5.4], [8.716, 11.8, 6.377], [11.691, 6.043, 8.801], [12.554, 0.686, 6.65], [9.297, 11.384, 8.621], [0.034, 11.968, 10.615], [5.574, 7.903, 0.238], [2.712, 10.119, 2.53], [5.194, 3.299, 7.052], [3.171, 5.94, 9.068], [10.908, 6.266, 5.297], [10.591, 4.098, 12.078], [7.281, 6.016, 5.629], [11.753, 0.885, 10.491], [1.325, 3.867, 10.741], [6.752, 1.54, 0.026], [10.939, 9.687, 8.512], [8.463, 6.192, 7.724], [12.204, 2.027, 4.726], [5.31, 0.046, 9.199], [5.985, 9.325, 4.974], [7.009, 5.804, 9.491], [4.232, 4.385, 12.678], [2.396, 0.784, 3.548], [12.792, 1.918, 8.625], [8.219, 9.769, 5.441], [2.003, 2.501, 8.935], [10.387, 4.992, 7.191], [4.713, 6.897, 2.198], [3.111, 0.537, 9.711], [4.553, 10.943, 5.677], [6.602, 12.286, 10.974], [7.135, 0.458, 6.051], [2.753, 5.587, 11.344], [1.813, 4.411, 3.072], [5.225, 11.153, 7.91], [10.884, 1.83, 12.506], [3.153, 6.96, 5.431], [6.458, 1.563, 7.955], [2.947, 0.863, 5.822], [7.307, 3.269, 1.492], [2.925, 7.924, 3.291], [12.736, 1.639, 1.018], [3.879, 9.153, 10.131], [6.423, 3.883, 5.16], [5.833, 12.859, 1.376], [9.535, 7.717, 11.378], [4.415, 2.065, 12.674], [1.777, 9.56, 9.205], [2.911, 2.992, 6.776]]}}, "structure_relaxed_by_dft": {"cubic_cell_side_angstrom": 13.025, "positions_angstrom": {"H": [[2.108, 6.72, 12.141], [1.761, 7.248, 2.6], [10.438, 8.451, 2.621], [7.459, 4.598, 0.905], [5.631, 4.728, 12.562], [0.739, 5.123, 6.042], [0.31, 5.064, 0.621], [8.288, 12.665, 3.195], [12.281, 8.784, 11.242], [12.814, 6.42, 11.5], [0.285, 11.49, 4.239], [5.455, 7.735, 7.407], [8.898, 2.185, 3.955], [12.651, 6.771, 2.187], [12.921, 6.669, 8.058], [3.102, 10.528, 5.379], [1.233, 2.938, 11.866], [8.962, 4.599, 3.526], [1.247, 11.128, 6.064], [8.791, 6.855, 2.782], [11.468, 12.733, 6.856], [6.483, 10.519, 7.869], [7.623, 5.118, 10.716], [6.908, 8.479, 0.47], [10.646, 1.753, 6.826], [12.122, 5.799, 4.584], [8.616, 2.866, 2.098], [5.914, 6.826, 3.138], [10.6, 4.977, 0.313], [10.633, 12.007, 3.043], [4.062, 10.704, 2.489], [7.88, 8.53, 2.363], [5.773, 6.855, 12.166], [8.373, 3.284, 9.93], [8.309, 6.999, 11.749], [7.167, 9.114, 9.558], [1.77, 9.021, 7.81], [9.964, 12.285, 5.619], [10.549, 10.566, 11.251], [3.352, 7.209, 8.42], [1.999, 5.322, 8.417], [4.772, 8.121, 9.607], [11.765, 8.631, 0.61], [9.418, 4.308, 11.41], [11.798, 4.526, 2.406], [8.896, 8.569, 6.047], [12.082, 3.246, 8.48], [11.092, 1.254, 4.029], [11.653, 3.314, 5.112], [11.094, 7.651, 5.713], [10.683, 7.073, 12.061], [12.747, 9.118, 2.759], [11.575, 9.72, 7.126], [1.314, 1.897, 0.277], [2.43, 7.866, 6.388], [4.5, 10.293, 9.076], [1.144, 8.629, 0.093], [6.589, 7.133, 9.935], [4.009, 1.942, 1.214], [4.867, 3.553, 10.029]], "Si": [[8.17, 2.356, 5.234], [8.944, 6.015, 3.992], [0.005, 12.496, 1.314], [12.601, 9.734, 10.142], [0.816, 2.323, 3.084], [4.196, 9.534, 12.368], [10.989, 11.499, 1.681], [3.89, 4.69, 2.04], [9.622, 2.821, 6.988], [11.502, 9.236, 1.943], [12.995, 5.336, 2.051], [9.955, 7.647, 8.971], [1.413, 12.406, 6.796], [9.27, 9.965, 11.78], [4.92, 11.726, 12.544], [5.097, 4.59, 8.961], [9.054, 11.626, 0.383], [9.585, 0.398, 9.924], [5.492, 3.272, 3.064], [3.159, 0.16, 12.045], [7.773, 10.389, 10.044], [1.25, 11.806, 3.151], [8.491, 2.202, 8.921], [1.281, 11.838, 12.554], [5.075, 0.083, 5.129], [7.543, 9.661, 3.247], [12.366, 5.183, 10.785], [1.666, 11.92, 9.026], [2.102, 9.761, 0.258], [8.305, 0.292, 11.908], [7.638, 11.721, 2.232], [4.675, 0.977, 3.013], [5.417, 7.388, 5.946], [2.1, 4.838, 5.493], [8.774, 11.795, 6.368], [11.724, 6.085, 8.746], [12.56, 0.71, 6.707], [9.311, 11.437, 8.628], [12.995, 11.982, 10.637], [5.577, 7.862, 0.213], [2.692, 10.093, 2.516], [5.182, 3.255, 7.091], [3.192, 5.909, 9.094], [10.879, 6.246, 5.264], [10.724, 4.136, 12.109], [7.26, 6.014, 5.652], [11.742, 0.956, 10.642], [1.322, 3.939, 10.774], [6.675, 1.57, 0.041], [10.936, 9.72, 8.479], [8.451, 6.166, 7.744], [12.197, 1.978, 4.727], [5.251, 0.056, 9.203], [5.977, 9.351, 4.916], [7.004, 5.763, 9.534], [4.195, 4.372, 12.738], [2.415, 0.748, 3.595], [12.74, 1.923, 8.708], [8.214, 9.752, 5.456], [1.956, 2.519, 8.996], [10.385, 4.988, 7.189], [4.746, 6.882, 2.206], [3.069, 0.555, 9.775], [4.507, 10.932, 5.627], [6.51, 12.109, 10.91], [7.174, 0.435, 6.067], [2.786, 5.633, 11.381], [1.806, 4.422, 3.183], [5.153, 11.185, 7.87], [11.019, 1.894, 12.714], [3.159, 6.977, 5.436], [6.479, 1.528, 7.98], [2.971, 0.846, 5.872], [7.303, 3.248, 1.523], [2.927, 7.894, 3.263], [13.013, 1.756, 0.973], [3.856, 9.173, 10.101], [6.397, 3.868, 5.199], [5.833, 12.824, 1.373], [9.547, 7.707, 11.348], [4.338, 2.045, 12.762], [1.744, 9.581, 9.192], [2.885, 2.979, 6.834]]}}, "run_times": ["melt and quenches on learned NEPs in LAMMPS, and an anneal on PET-MAD-S 1.6, 6 runs (142 to 143 atoms): 4,147 to 7,491 s each on 4 vCPUs (AMD EPYC, Intel Xeon).", "r²SCAN+rVV10 relaxation in VASP, 5 runs (142 to 143 atoms): 282 to 576 s each on 16 vCPUs (AMD EPYC, Intel Xeon).", "r²SCAN response to a field in VASP, 3 runs (143 atoms): 646 to 776 s each on 16 vCPUs (Intel Xeon).", "r²SCAN+rVV10 force constants in VASP, 3 runs (143 atoms): 450 to 574 s each on 16 vCPUs (AMD EPYC, Intel Xeon).", "r²SCAN+rVV10 elastic constants in VASP, 5 runs (142 to 143 atoms): 632 to 1,344 s each on 16 vCPUs (AMD EPYC, Intel Xeon).", "HSE06 levels in VASP, 3 runs (143 atoms): 69 to 83 s each on 16 vCPUs (AMD EPYC, Intel Xeon).", "r²SCAN optical spectrum in VASP, 3 runs (143 atoms): 225 to 308 s each on 16 vCPUs (AMD EPYC, Intel Xeon)."]}